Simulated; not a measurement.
{"formula": "ScAg2Al", "space_group": "Fm-3m", "property": "optical response and colour of a metal", "method": {"name": "r²SCAN", "program": "dft", "known_error": "In our tests on 21 metals, its reflectance near 633 nm missed the measured one by 4 percentage points in the median, but by 19 to 28 in copper, TiN and AuAl₂, and in an earlier test by 38 in VN."}, "notes": ["The spectrum is that of independent particles, without local fields or spin–orbit coupling. The free electrons' damping isn't calculated, but taken as 0.1 eV. The transitions between bands are smeared by 0.1 eV, and their lifetimes, which would smooth peaks and dips, are left out.", "A reflectance is a flat surface's at normal incidence, and the colour is that of its mirror reflection in daylight. They and ε are means over polarisations. The film is free-standing and has that mean ε, and the sunlight is AM1.5G. The sphere is far smaller than the wavelength, and a value for a range is a mean over photon energy. The dip is the lowest clear local minimum from 390 to 750 nm, and its place is only rough.", "r²SCAN puts the filled d bands of Ag too high, so any transitions from them begin too low, in a true metal by some tenths of an eV.", "The lowest plasmon is taken as the first energy at which ε₁ rises through zero with an ε₂ under 2, or under 5 if that zero is sharp. The strongest peak of energy loss can lie far higher. Over 8 eV ε₁ often grazes zero, so the plasmon can be many eV wide, and another zero could have counted. Its energy hasn't been tested against measurement."], "structure": {"cell": {"a": 6.559}, "sites": [["Sc", "4a", 0, 0, 0], ["Ag", "8c", 0.25, 0.25, 0.25], ["Al", "4b", 0.5, 0.5, 0.5]], "relaxed_in": "r²SCAN", "starting_structure": "a measured one from the Crystallography Open Database"}, "values": {"unscreened_plasma_energy_of_free_electrons_eV": 4.83, "lowest_plasmon_eV": 12.52, "interband_onset_eV": null, "reflectance_percent": {"450 nm": 41, "550 nm": 42, "633 nm": 58, "650 nm": 59}, "permittivity_at_633_nm": {"ε1": -5.9, "ε2": 15}, "dip_in_reflectance": {"wavelength_nm": 490, "reflectance_percent": 36}, "interband_ε2": {"0.5 eV": 19, "0.75 eV": 13, "1 eV": 13, "1.25 eV": 28, "1.5 eV": 25, "2 eV": 13, "3 eV": 13, "5 eV": 8.1}, "plasmonic_quality_−ε1/ε2_at_633_nm": 0.4, "colour_CIELAB": {"L*": 72, "a*": 11, "b*": 5, "C*": 12}, "sunlight_absorbed_by_an_opaque_piece_percent": 46, "daylight_through_a_10_nm_film_percent": 39, "absorption_of_a_small_sphere_in_water_um2_per_um3": {"400 to 700 nm": 18, "700 to 1350 nm": 5.8}, "mean_interband_ε2_from_800_to_2500_nm": 19}, "ground_state": {"method": "r²SCAN", "program": "dft", "energy_above_hull_meV_per_atom": 0, "magnetic_order": "none"}, "notes_on_the_results": {"notes": ["The mean ε₁ first rises through zero at 0.96 eV, but with an ε₂ of 15 that is too damped to count as a plasmon. The lowest zero that is sharp, or has little loss, is the plasmon at 12.52 eV.", "Up to 8 eV, the mean ε₂ of the transitions between bands has local peaks of 29 at 1.3 eV, 15 at 3.6 eV and 4.8 at 7.0 eV. It is already over 1 at 0.3 eV, the lowest energy that is looked at, so no onset is given. A clear window, in which it stays under 1 just above the plasmon, is looked for only where the plasmon lies under 5 eV.", "Between 0.5 and 5 eV, a small sphere of it in water absorbs with its most prominent peak at 2.13 eV, where its cross-section for each volume is 22 μm² per μm³ and ε is −1.9 + 10i. By 5 eV that cross-section has risen further, to 65. The sphere's plasmon needs ε₁ near −3.5 and a small ε₂."]}, "run_times": {"this_property": ["r²SCAN single point with independent-particle optics (4 atoms, 1,024 k-points, 27 empty bands): 74 s on 4 vCPUs (AMD EPYC)."]}}